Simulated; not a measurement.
{"formula": "Ta2Nb5Pd2", "space_group": "P-1", "property": "Bader charges", "method": {"name": "r²SCAN, with Bader's analysis of the density", "program": "our DFT code", "known_error": "In our tests on over 100 crystals, our DFT code's and VASP's mean charges of an element differed by 0.01 e in the median, and by about 0.3 e at most, in perchlorates, where our DFT code's match a calculation with all the electrons."}, "notes": ["Sites are numbered by element in the order of the structure's list, and are given only where an element's atoms differ by 0.05 e or more.", "A Bader charge is not an oxidation state: in a salt it's usually smaller, and in an alloy it also counts how the atoms share the space.", "Our own script averages the atoms' charges, and gives any maximum of the density on a bond between two like atoms of a non-metal or metalloid to those atoms.", "Electrons between the atoms, as in an electride, count as an atom's unless the density has a maximum there.", "The values leave out spin–orbit coupling."], "structure": {"cell": {"a": 2.798, "b": 7.189, "c": 7.937, "alpha": 99.65, "beta": 91.48, "gamma": 99.78}, "sites": [["Ta", "2i", 0.3207, 0.9917, 0.6663], ["Nb", "1a", 0, 0, 0], ["Nb", "2i", 0.127, 0.3369, 0.551], ["Nb", "2i", 0.4538, 0.3412, 0.207], ["Pd", "2i", 0.192, 0.679, 0.1233]], "relaxed_in": "r²SCAN", "starting_structure": "a calculated one from the Alexandria database"}, "values": {"mean_charges_e": {"Ta": 0.13, "Nb": 0.34, "Pd": -0.99}, "charges_of_unlike_sites_e": {"Nb1": 0.38, "Nb2": 0.23, "Nb3": 0.43}, "mean_basin_volumes_Å3": {"Ta": 17.5, "Nb": 16.4, "Pd": 18.9}}, "ground_state": {"method": "r²SCAN", "program": "our DFT code", "energy_above_hull_meV_per_atom": 46, "magnetic_order": "none"}, "run_times": {"this_property": ["Our DFT code, r²SCAN single point with Bader charges (9 atoms, 540 k-points): 21 s on 16 vCPUs (AMD EPYC)."]}}